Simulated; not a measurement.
{"material": "amorphous Hf₁O₁.₇₁N₀.₁₉ on monolayer WSe₂", "family": "amorphous insulators on monolayer channels", "design": {"channel": "WSe2", "host": "Hf", "guest": null, "share": 0.3, "nitrogen": 0.1}, "what": "one periodic stack of amorphous Hf₁O₁.₇₁N₀.₁₉ and monolayer WSe₂, with two interfaces", "formula": "Hf41W12H8N8O74Se24", "method": "A stack is periodic, with one perfect trigonal prismatic sheet of 12 formula units between the two faces of a film of the insulator. The film was melted and quenched alone by the learned potential PET-MAD, with every mass set to 25 u, and four hydrogens on each face, which extra anions balance (two H₂O in an oxide). Restraints kept it within 21 Å, the anions apart, and each hydrogen on an anion near its face. That potential, with D3's dispersion, laid the sheet on the film and set the stack's height. Then r²SCAN+rVV10 relaxed its atoms for up to about eight steps at Γ, and r²SCAN at one other k-point lined up the sheet and the film's middle by the potentials at their atoms. The insulator's edges are medians over 6 cells of the glass alone, which PET-MAD quenched and r²SCAN relaxed. They are from PBE0 with 1/ε∞ of exact exchange, in one snapshot of PET-MAD's zero-point and 300 K vibrations. The sheet is cut from the 2H crystal, as r²SCAN+rVV10 relaxes that. Its edges are the free sheet's in HSE06, each moved as spin–orbit coupling moves r²SCAN's. The code is our DFT code, but for the crystal, the spin–orbit shifts and the glass's ε∞, which are VASP's.", "check_against_measurements": {"summary": "This method failed its check, against 20 barriers for holes by photoemission on MoS₂ and WS₂ of one or more layers. A change of insulator was 1.31 eV off (root mean square), where 0.5 was allowed and predicting no change gives 1.28. The values were 1.0 eV off, and the worst, one each of TiO₂ and ZnO, 2.5 eV. Three changes of channel on silica were 0.95 eV off, against 0.57. Six conduction edges by internal photoemission were from 0.4 eV too low to 1.4 eV too high. These figures are from before hydrogen was tethered to the anions in the melt. The channel's gap, which the barrier for electrons subtracts, is unchecked, as are the density, the permittivity and the bonds.", "properties": {}}, "caveats": ["The barriers rest on the dipoles of the film's faces, which the potential and the assumed amount of hydrogen set, and the standard errors leave that out. The potential feels no long-range field, and nothing keeps a film unpolarised. So a stack's barriers are for the film's middle, between faces whose own can differ by 2 eV. An insulator that is grown on a sheet may meet it quite differently, and its screening of the sheet's gap isn't included.", "A stack has a gap if r²SCAN gives it over 0.3 eV at its one k-point. The others are averaged in, and the mean is unsound if they are the majority.", "By our own rule, a cell is partly crystallised if its cations' strongest Bragg peak is over half a perfect crystal's. Glassy ones have 0.15 to 0.4 of it, and some lie between.", "The hybrid's gaps of these glasses can miss those of real films by about 2 eV either way. Silica's is 9.9 eV against a measured 8.9 (Afanas'ev and Stesmans, 2000).", "The quick quench leaves defects in some films, such as molecules of water, or silicon with under four anions."], "this_stack": {"electron_barrier_ev": 1.458, "hole_barrier_ev": 2.076, "r2scan_gap_at_one_k_point_ev": 2.248}, "mean_of_all_stacks": {"electron_barrier_ev": 1.568, "hole_barrier_ev": 1.964, "percent_with_a_gap": 100.0}, "partly_crystallised": false, "strongest_bragg_peak_of_the_cations": 0.368, "closest_pair_across_without_hydrogen": {"atoms": "Se–O", "angstrom": 2.84}, "hydrogens_on_no_anion": 0, "quench_ps": 14.1, "structure_from_learned_potential": {"lattice_angstrom": [[11.424, 0.0, 0.0], [-5.712, 9.894, 0.0], [0.0, 0.0, 23.476]], "sites_fractional": [["W", 0.1628, 0.6524, 0.0767], ["Se", 0.8313, 0.3203, 0.0052], ["Se", 0.8291, 0.3182, 0.1475], ["W", 0.3306, 0.985, 0.0761], ["Se", 0.9971, 0.6533, 0.0059], ["Se", 0.9969, 0.652, 0.1483], ["W", 0.1635, 0.1535, 0.0778], ["Se", 0.8324, 0.8205, 0.0055], ["Se", 0.8296, 0.8192, 0.1477], ["W", 0.3303, 0.4852, 0.0766], ["Se", 0.998, 0.1527, 0.006], ["Se", 0.9962, 0.1528, 0.1481], ["W", 0.4975, 0.8194, 0.0756], ["Se", 0.1627, 0.4849, 0.0064], ["Se", 0.1625, 0.4848, 0.1467], ["W", 0.4978, 0.32, 0.0761], ["Se", 0.1631, 0.9866, 0.0078], ["Se", 0.165, 0.9862, 0.1481], ["W", 0.6657, 0.6529, 0.0757], ["Se", 0.3295, 0.3182, 0.0064], ["Se", 0.3321, 0.3203, 0.148], ["W", 0.8309, 0.9863, 0.0767], ["Se", 0.4971, 0.6514, 0.0051], ["Se", 0.4996, 0.6533, 0.1454], ["W", 0.6648, 0.1526, 0.0755], ["Se", 0.3296, 0.8181, 0.0052], ["Se", 0.3311, 0.819, 0.1467], ["W", 0.8307, 0.4862, 0.0768], ["Se", 0.497, 0.1525, 0.005], ["Se", 0.4978, 0.1517, 0.1451], ["W", 0.9964, 0.8187, 0.0775], ["Se", 0.6649, 0.4858, 0.0053], ["Se", 0.6635, 0.4861, 0.1472], ["W", 0.9955, 0.318, 0.0767], ["Se", 0.6648, 0.9855, 0.005], ["Se", 0.6628, 0.9856, 0.1469], ["Hf", 0.2209, 0.4739, 0.8191], ["O", 0.459, 0.8115, 0.5315], ["O", 0.0532, 0.4621, 0.6832], ["O", 0.8991, 0.0016, 0.7497], ["O", 0.8231, 0.2182, 0.5911], ["Hf", 0.8893, 0.6846, 0.6083], ["O", 0.6292, 0.2078, 0.7047], ["O", 0.741, 0.1405, 0.4841], ["O", 0.1068, 0.9534, 0.8749], ["O", 0.7597, 0.1847, 0.8018], ["Hf", 0.7297, 0.7857, 0.4712], ["Hf", 0.7737, 0.4921, 0.4502], ["O", 0.3503, 0.6286, 0.7626], ["Hf", 0.6872, 0.0902, 0.6559], ["O", 0.6049, 0.9431, 0.7203], ["Hf", 0.3837, 0.8262, 0.7614], ["O", 0.0874, 0.8819, 0.4066], ["O", 0.0886, 0.2279, 0.5498], ["Hf", 0.2294, 0.5675, 0.3143], ["Hf", 0.0613, 0.8266, 0.4941], ["Hf", 0.6701, 0.429, 0.7125], ["O", 0.8376, 0.7956, 0.665], ["Hf", 0.1549, 0.0889, 0.5733], ["O", 0.148, 0.1141, 0.324], ["O", 0.7845, 0.3287, 0.3008], ["Hf", 0.9346, 0.5098, 0.3354], ["O", 0.6874, 0.7141, 0.563], ["O", 0.713, 0.8165, 0.809], ["O", 0.7733, 0.5299, 0.3526], ["O", 0.1939, 0.3285, 0.666], ["O", 0.4355, 0.1748, 0.391], ["Hf", 0.4185, 0.7443, 0.4481], ["O", 0.4856, 0.3171, 0.6595], ["O", 0.3878, 0.1158, 0.8426], ["O", 0.5154, 0.1393, 0.4932], ["O", 0.5112, 0.2035, 0.2726], ["N", 0.1243, 0.487, 0.5726], ["N", 0.8532, 0.0193, 0.2919], ["Hf", 0.3912, 0.9524, 0.5393], ["Hf", 0.9347, 0.1552, 0.4801], ["N", 0.386, 0.0081, 0.7391], ["O", 0.9969, 0.0876, 0.6357], ["Hf", 0.4175, 0.1145, 0.6647], ["O", 0.0081, 0.7989, 0.775], ["O", 0.5358, 0.6515, 0.4453], ["Hf", 0.3474, 0.5081, 0.6965], ["Hf", 0.0788, 0.153, 0.7215], ["Hf", 0.3309, 0.1485, 0.3187], ["O", 0.7203, 0.5032, 0.6254], ["O", 0.6188, 0.8998, 0.4258], ["Hf", 0.6876, 0.8753, 0.3453], ["Hf", 0.8643, 0.1956, 0.32], ["Hf", 0.694, 0.2455, 0.5398], ["O", 0.813, 0.9616, 0.5169], ["O", 0.3319, 0.3566, 0.4446], ["O", 0.9593, 0.5288, 0.4178], ["O", 0.466, 0.368, 0.32], ["O", 0.9973, 0.6661, 0.6665], ["Hf", 0.0664, 0.5349, 0.4969], ["O", 0.241, 0.0026, 0.5173], ["Hf", 0.4733, 0.5131, 0.3732], ["Hf", 0.7169, 0.9835, 0.7886], ["O", 0.5323, 0.9529, 0.8216], ["Hf", 0.5469, 0.1358, 0.7904], ["O", 0.2066, 0.1236, 0.7685], ["Hf", 0.3797, 0.2925, 0.8234], ["Hf", 0.5261, 0.4415, 0.5915], ["O", 0.911, 0.1414, 0.3929], ["O", 0.2912, 0.4609, 0.3517], ["O", 0.5604, 0.6847, 0.3255], ["O", 0.2196, 0.7323, 0.7087], ["Hf", 0.6239, 0.3347, 0.3414], ["O", 0.6985, 0.2913, 0.4122], ["O", 0.3397, 0.6345, 0.2463], ["O", 0.2345, 0.0813, 0.6448], ["Hf", 0.5131, 0.7169, 0.5941], ["O", 0.549, 0.3184, 0.7796], ["O", 0.332, 0.7232, 0.3694], ["Hf", 0.0261, 0.3188, 0.624], ["Hf", 0.8414, 0.9201, 0.6006], ["O", 0.5181, 0.5706, 0.654], ["O", 0.8493, 0.4655, 0.7414], ["O", 0.4982, 0.4153, 0.8833], ["O", 0.0317, 0.4015, 0.3148], ["N", 0.8154, 0.8456, 0.3933], ["Hf", 0.8308, 0.7888, 0.7534], ["Hf", 0.0033, 0.0072, 0.381], ["O", 0.3498, 0.4096, 0.7678], ["O", 0.2743, 0.8444, 0.6005], ["N", 0.9902, 0.8847, 0.5655], ["O", 0.8438, 0.6855, 0.4774], ["O", 0.2287, 0.7937, 0.8125], ["O", 0.0713, 0.2841, 0.7746], ["O", 0.0238, 0.6645, 0.5539], ["O", 0.3489, 0.6566, 0.6434], ["Hf", 0.225, 0.8281, 0.3786], ["Hf", 0.1588, 0.6516, 0.6281], ["Hf", 0.5965, 0.0767, 0.4228], ["N", 0.0626, 0.5044, 0.8053], ["Hf", 0.0522, 0.6458, 0.7555], ["Hf", 0.245, 0.4013, 0.5099], ["O", 0.2979, 0.9627, 0.319], ["O", 0.7015, 0.5954, 0.747], ["O", 0.0542, 0.0749, 0.4597], ["Hf", 0.4424, 0.2721, 0.4692], ["O", 0.5807, 0.4347, 0.4204], ["O", 0.4188, 0.5271, 0.5537], ["O", 0.0478, 0.3526, 0.4705], ["N", 0.5352, 0.0925, 0.6006], ["O", 0.661, 0.9121, 0.6186], ["O", 0.4027, 0.9227, 0.439], ["O", 0.2323, 0.3198, 0.8692], ["O", 0.8503, 0.4238, 0.5127], ["O", 0.298, 0.5876, 0.8873], ["O", 0.1734, 0.7405, 0.4669], ["O", 0.6114, 0.3884, 0.5225], ["O", 0.2628, 0.5682, 0.4711], ["Hf", 0.9259, 0.3396, 0.7589], ["O", 0.8775, 0.1985, 0.6926], ["O", 0.1119, 0.6734, 0.3196], ["Hf", 0.2073, 0.9609, 0.8074], ["O", 0.349, 0.2719, 0.548], ["N", 0.6533, 0.0594, 0.3387], ["H", 0.8884, 0.9967, 0.2562], ["H", 0.5345, 0.1535, 0.2465], ["H", 0.5938, 0.0526, 0.305], ["H", 0.4319, 0.6557, 0.2528], ["H", 0.5929, 0.4753, 0.8773], ["H", 0.2662, 0.3544, 0.9069], ["H", 0.281, 0.661, 0.8929], ["H", 0.1309, 0.9949, 0.9119]]}, "structure_after_r2scan": {"lattice_angstrom": [[11.424, 0.0, 0.0], [-5.712, 9.894, 0.0], [0.0, 0.0, 23.476]], "sites_fractional": [["W", 0.1741, 0.5923, 0.0778], ["Se", 0.8408, 0.2591, 0.0065], ["Se", 0.8404, 0.2577, 0.1493], ["W", 0.3399, 0.9261, 0.0768], ["Se", 0.0068, 0.5917, 0.0068], ["Se", 0.0073, 0.5919, 0.1493], ["W", 0.1737, 0.0913, 0.0774], ["Se", 0.8408, 0.7584, 0.0062], ["Se", 0.8399, 0.7583, 0.1488], ["W", 0.34, 0.4252, 0.0776], ["Se", 0.0068, 0.0918, 0.0063], ["Se", 0.0072, 0.0913, 0.1485], ["W", 0.5066, 0.7587, 0.0772], ["Se", 0.1729, 0.425, 0.0068], ["Se", 0.173, 0.4245, 0.1487], ["W", 0.5078, 0.2596, 0.0774], ["Se", 0.1729, 0.9245, 0.0061], ["Se", 0.1741, 0.9256, 0.1489], ["W", 0.6735, 0.5917, 0.0773], ["Se", 0.3405, 0.2583, 0.0064], ["Se", 0.3402, 0.2582, 0.1488], ["W", 0.84, 0.9246, 0.0774], ["Se", 0.5064, 0.5918, 0.006], ["Se", 0.5074, 0.5921, 0.1482], ["W", 0.6747, 0.0916, 0.0773], ["Se", 0.34, 0.7594, 0.0062], ["Se", 0.3406, 0.7617, 0.1477], ["W", 0.8401, 0.425, 0.0781], ["Se", 0.5081, 0.0929, 0.006], ["Se", 0.5076, 0.0913, 0.1475], ["W", 0.0071, 0.7587, 0.0778], ["Se", 0.6745, 0.4255, 0.0062], ["Se", 0.6736, 0.4258, 0.149], ["W", 0.0068, 0.2582, 0.0777], ["Se", 0.6737, 0.9249, 0.006], ["Se", 0.6731, 0.9244, 0.1486], ["Hf", 0.2172, 0.4892, 0.8194], ["O", 0.455, 0.8269, 0.5311], ["O", 0.0549, 0.4808, 0.6823], ["O", 0.8946, 0.0182, 0.7493], ["O", 0.8207, 0.2381, 0.5913], ["Hf", 0.8874, 0.7008, 0.6071], ["O", 0.6261, 0.223, 0.7045], ["O", 0.74, 0.159, 0.4842], ["O", 0.107, 0.9843, 0.8764], ["O", 0.7575, 0.2013, 0.8016], ["Hf", 0.7266, 0.8038, 0.4713], ["Hf", 0.7707, 0.5089, 0.449], ["O", 0.3449, 0.6444, 0.7631], ["Hf", 0.6849, 0.107, 0.6558], ["O", 0.6023, 0.9623, 0.7208], ["Hf", 0.3778, 0.8418, 0.7628], ["O", 0.085, 0.9003, 0.4044], ["O", 0.0867, 0.245, 0.5493], ["Hf", 0.2265, 0.58, 0.315], ["Hf", 0.0584, 0.8452, 0.492], ["Hf", 0.6693, 0.4456, 0.7114], ["O", 0.8354, 0.8114, 0.6645], ["Hf", 0.1529, 0.1057, 0.5736], ["O", 0.1466, 0.1298, 0.3223], ["O", 0.7814, 0.3441, 0.3008], ["Hf", 0.9324, 0.5276, 0.3335], ["O", 0.6848, 0.7303, 0.5629], ["O", 0.7068, 0.8295, 0.8076], ["O", 0.7698, 0.5454, 0.3513], ["O", 0.1908, 0.3441, 0.6658], ["O", 0.4311, 0.1919, 0.3902], ["Hf", 0.4155, 0.7605, 0.447], ["O", 0.4833, 0.3329, 0.6588], ["O", 0.3859, 0.1344, 0.8428], ["O", 0.5141, 0.1557, 0.4931], ["O", 0.5089, 0.2233, 0.2698], ["N", 0.1246, 0.5056, 0.572], ["N", 0.8577, 0.0358, 0.2945], ["Hf", 0.3885, 0.9685, 0.5389], ["Hf", 0.933, 0.172, 0.4801], ["N", 0.3824, 0.0255, 0.7403], ["O", 0.9949, 0.1027, 0.635], ["Hf", 0.4152, 0.1301, 0.6649], ["O", 0.0048, 0.8178, 0.7754], ["O", 0.5333, 0.6681, 0.4456], ["Hf", 0.3414, 0.5247, 0.6963], ["Hf", 0.0749, 0.1703, 0.7215], ["Hf", 0.3296, 0.1666, 0.3169], ["O", 0.718, 0.5191, 0.6248], ["O", 0.6179, 0.916, 0.4259], ["Hf", 0.6843, 0.89, 0.3449], ["Hf", 0.8631, 0.2126, 0.3198], ["Hf", 0.6924, 0.2639, 0.5393], ["O", 0.811, 0.9798, 0.5172], ["O", 0.3321, 0.3746, 0.4457], ["O", 0.955, 0.5411, 0.416], ["O", 0.4609, 0.3844, 0.3197], ["O", 0.994, 0.6822, 0.666], ["Hf", 0.0638, 0.5522, 0.4959], ["O", 0.2379, 0.0186, 0.5166], ["Hf", 0.4689, 0.5268, 0.3745], ["Hf", 0.7121, 0.9981, 0.7897], ["O", 0.528, 0.9688, 0.8219], ["Hf", 0.5442, 0.1528, 0.791], ["O", 0.2029, 0.14, 0.768], ["Hf", 0.3797, 0.3113, 0.8226], ["Hf", 0.5226, 0.4571, 0.5912], ["O", 0.9068, 0.1619, 0.3933], ["O", 0.2854, 0.4798, 0.3582], ["O", 0.5579, 0.6988, 0.3262], ["O", 0.2158, 0.75, 0.7092], ["Hf", 0.6208, 0.351, 0.3402], ["O", 0.6932, 0.3066, 0.4117], ["O", 0.3349, 0.6155, 0.2468], ["O", 0.2328, 0.0967, 0.6445], ["Hf", 0.5094, 0.7337, 0.5942], ["O", 0.5455, 0.3347, 0.7779], ["O", 0.3315, 0.7415, 0.3681], ["Hf", 0.0244, 0.3365, 0.6232], ["Hf", 0.839, 0.9363, 0.6008], ["O", 0.5125, 0.5855, 0.654], ["O", 0.8487, 0.4811, 0.7402], ["O", 0.4987, 0.4342, 0.8821], ["O", 0.0291, 0.4175, 0.3143], ["N", 0.8129, 0.8631, 0.3935], ["Hf", 0.8279, 0.8061, 0.7527], ["Hf", 0.0005, 0.0247, 0.379], ["O", 0.3466, 0.4265, 0.7672], ["O", 0.2731, 0.8638, 0.6009], ["N", 0.9873, 0.9011, 0.5646], ["O", 0.8411, 0.7025, 0.4763], ["O", 0.2238, 0.812, 0.8133], ["O", 0.0689, 0.301, 0.7752], ["O", 0.0234, 0.6834, 0.5533], ["O", 0.3474, 0.6768, 0.6438], ["Hf", 0.224, 0.8463, 0.3767], ["Hf", 0.1564, 0.6698, 0.6279], ["Hf", 0.596, 0.0929, 0.4228], ["N", 0.0609, 0.5214, 0.8042], ["Hf", 0.0479, 0.6636, 0.7553], ["Hf", 0.2428, 0.4202, 0.5098], ["O", 0.3005, 0.9816, 0.3177], ["O", 0.7029, 0.6115, 0.7464], ["O", 0.0512, 0.0918, 0.458], ["Hf", 0.4396, 0.2869, 0.469], ["O", 0.5779, 0.4502, 0.4196], ["O", 0.4162, 0.5443, 0.5537], ["O", 0.0456, 0.3702, 0.4707], ["N", 0.5327, 0.1077, 0.6004], ["O", 0.6584, 0.928, 0.6193], ["O", 0.401, 0.9395, 0.4382], ["O", 0.2289, 0.3313, 0.8694], ["O", 0.8482, 0.4424, 0.5119], ["O", 0.2862, 0.594, 0.8903], ["O", 0.1676, 0.7566, 0.4644], ["O", 0.609, 0.406, 0.5215], ["O", 0.2602, 0.5862, 0.471], ["Hf", 0.9229, 0.355, 0.7584], ["O", 0.8778, 0.2162, 0.6918], ["O", 0.1115, 0.6903, 0.3192], ["Hf", 0.2038, 0.9799, 0.8087], ["O", 0.3475, 0.2874, 0.5486], ["N", 0.6514, 0.0754, 0.3383], ["H", 0.8946, 0.0135, 0.2592], ["H", 0.5315, 0.1692, 0.2456], ["H", 0.5921, 0.0714, 0.305], ["H", 0.4283, 0.6417, 0.255], ["H", 0.5909, 0.5043, 0.877], ["H", 0.2617, 0.3686, 0.9068], ["H", 0.2701, 0.668, 0.8968], ["H", 0.1166, 0.0551, 0.9013]]}, "definitions": "The barrier for holes is the channel's valence edge less the insulator's, and that for electrons is the insulator's conduction edge less the channel's. By our own rule, the glass's valence edge passes over one filled level for every 20 anions, which in oxides usually puts it 0.2 to 0.7 eV under the highest, and with nitrogen can put it further. Its conduction edge passes over up to as many empty levels that are spread over fewer than ten atoms.", "run_times": ["r²SCAN and HSE06 on the channel in our DFT code, 2 runs (3 to 12 atoms): 24 to 45 s each on 16 vCPUs (AMD EPYC, Intel Xeon).", "melt, quench and vibrations of the glass with PET-MAD, 6 runs (99 atoms): 1,754 to 2,446 s each on 4 vCPUs (AMD EPYC).", "r²SCAN relaxation of the glass in our DFT code, 6 runs (99 atoms): 129 to 827 s each on 16 vCPUs (AMD EPYC, Intel Xeon).", "levels of the glass in our DFT code, once with HSE06 and twice with dielectric-dependent PBE0, 6 runs (99 atoms): 423 to 873 s each on 16 vCPUs (AMD EPYC, Intel Xeon).", "melt and quench of the film with PET-MAD, 16 runs (131 atoms): 1,026 to 1,591 s each on 4 vCPUs (AMD EPYC, Intel Xeon).", "relaxation of the sheet on the film with PET-MAD and D3, 16 runs (167 atoms): 331 to 886 s each on 4 vCPUs (AMD EPYC).", "r²SCAN+rVV10 relaxation of the stack in our DFT code, 16 runs (167 atoms): 111 to 296 s each on 16 vCPUs (AMD EPYC, Intel Xeon)."]}